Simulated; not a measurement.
{"formula": "Ti2N", "space_group": "P-3m1", "property": "orbital make-up of the electronic states", "method": {"name": "r²SCAN, with Löwdin's projections of the states", "program": "our DFT code", "known_error": "In our tests on 61 crystals, our DFT code and VASP agreed within 0.05 eV on a centre and 1 point on a share nine times in ten, but another choice of orbitals often changes a share by 10 to 60% of itself, and typically moves a centre by 0.1 eV, or by 0.3 for an early metal's d and 0.7 for a metal's p."}, "notes": ["Our DFT code projects the states on free atoms' orbitals, made orthogonal by Löwdin's method, and our own script averages over energy, so counts and shares are approximate.", "A shell's centre is the mean energy of the middle 80% of its filled states, over all its element's atoms, and its marks are the means around their 10% and 90% points. Its count includes its share of the bonds, so a formally empty shell has one too.", "What a shell has below the lowest energy that is counted, as in the 2s bands of N, O and F, is left out, so its count can be short.", "Energies are from the Fermi level, and states are counted down to −12 eV. A shell may have gaps between its marks, so its centre is a mean and needn't be a level. Weight in a distant band can pull a mark far out, and the centre too.", "Densities of states are of both spins, and are converged to about 5%, except beside narrow peaks and in dips. Those at the Fermi level are averaged over about 0.1 eV, so beside a steep edge they take in its tail.", "The rest of the states lies in shells that aren't named, such as most elements' outer s, or in no orbital, as between the atoms. Most metals' empty p shells aren't projected on, so their neighbours' counts and shares take in part of that weight."], "caution": "The crystal's structure or ground state is in some doubt; see the notes after the results.", "structure": {"cell": {"a": 2.989, "c": 4.78}, "sites": [["Ti", "2d", "1/3", "2/3", 0.2461], ["N", "1a", 0, 0, 0]], "relaxed_in": "r²SCAN", "starting_structure": "a calculated one from the Alexandria database"}, "values": {"filled_shells": {"Ti 3d": {"electrons_per_atom": 2.7, "centre_eV": -1.97, "lower_mark_eV": -5.6, "upper_mark_eV": -0.3}, "N 2p": {"electrons_per_atom": 4.2, "centre_eV": -5.24, "lower_mark_eV": -6.4, "upper_mark_eV": -4.0}}, "states_at_the_fermi_level_per_eV_per_atom": 0.75, "mean_states_per_eV_per_atom_in_ranges_from_the_fermi_level": {"−1.5 to 0 eV": 0.83, "−0.3 to 0 eV": 0.74, "0 to 0.3 eV": 0.73, "0 to 1.5 eV": 0.53}, "shares_at_the_fermi_level_percent": {"Ti 3d": 87, "N 2p": 4, "the rest": 10}, "states_at_the_fermi_level_per_eV_per_atom_of_its_element": {"Ti 3d": 0.98, "N 2p": 0.088}}, "ground_state": {"method": "r²SCAN", "program": "our DFT code", "energy_above_hull_meV_per_atom": 31, "magnetic_order": "ferromagnetic", "kind_of_order_is_decided_in_this_method": false}, "notes_on_the_results": {"notes": ["Within 1.5 eV of the Fermi level the density of states, per eV and atom and averaged over about 0.1 eV, is highest (1.14) at −0.95 eV. It stays above half of that from −1.93 to +0.23 eV, which reaches beyond those 1.5 eV. Within 1.5 eV of the Fermi level it is lowest (0.28) at +0.50 eV.", "The remaining notes are on the crystal's structure and ground state.", "The crystal lies 31 meV per atom above another structure of this formula, a measured one (COD 1100031) in space group P4_2/mnm.", "The magnetic order is undecided, since the lowest states are too close to rank with confidence. DFT often gives a metal weak moments that the real one lacks, so this one's may not be real."]}, "run_times": {"this_property": ["Our DFT code, r²SCAN single point with density of states (3 atoms, 1,568 k-points, 8,750-point k-mesh for the density of states, spin-polarised): 34 s on 4 vCPUs (AMD EPYC)."]}}